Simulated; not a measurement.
{"series": "The ions of RhCpL (L neutral), in the gas", "what_changes": "the ligand L", "about": "These values are gathered from the members' own records, and the series may have further members that aren't given here. A pair of members is compared in the methods that have both. The methods disagree on it if two put it in opposite orders, each by more than any stated margin, and it's otherwise too close to tell if one is within that margin. Signs are counted likewise. A percentage is null where the mean size is within the margin. Agreement between methods doesn't show that they're right.", "quantities": [{"quantity": "the vertical ionisation energy, in eV", "methods_and_checks": ["Single points in PySCF, in a triple-zeta basis with diffuse functions (quadruple zeta for CCSD(T)), on ωB97X-D3(BJ) structures, with a shared spin–orbit shift and, unless the value is vertical, zero-point energy. A member may never have been made. The check that follows covers only the members that are marked as within it. On 24 measured vertical ionisation energies of transition metals' compounds (d⁰ and d¹⁰ halides and oxides, metallocenes and two carbonyls), ωB97M-V is off by a mean of 0.22 eV (2.3%), which passes the limit of 5% that was set beforehand, as do its trends."], "members": [{"member": "RhCp(cod) (L = cod, 1,5-cyclooctadiene)", "ωB97M-V": 7.04, "PBE0-D3(BJ)": 6.92, "r²SCAN-D4": 6.88, "B2GP-PLYP-D3(BJ)": 7.04}, {"member": "RhCp(chd) (L = chd, 1,3-cyclohexadiene)", "ωB97M-V": 7.2, "PBE0-D3(BJ)": 7.09, "r²SCAN-D4": 7.02, "B2GP-PLYP-D3(BJ)": 7.22}, {"member": "RhCp(C4H6) (L = C4H6, butadiene)", "ωB97M-V": 7.27, "PBE0-D3(BJ)": 7.18, "r²SCAN-D4": 7.11, "B2GP-PLYP-D3(BJ)": 7.28}, {"member": "RhCp(C2H4) (L = C2H4, ethylene)", "ωB97M-V": 6.96, "PBE0-D3(BJ)": 6.87, "r²SCAN-D4": 6.81, "B2GP-PLYP-D3(BJ)": 6.99, "CCSD(T)": 7.01}, {"member": "RhCp(vtms) (L = vtms, vinyltrimethylsilane)", "note": "RhCp(vtms) has 1 further Rh–C contact at a bonding distance (2.47 Å) and 1 further Rh–H contact at a bonding distance (1.88 Å).", "ωB97M-V": 6.59, "PBE0-D3(BJ)": 6.47, "r²SCAN-D4": 6.42, "B2GP-PLYP-D3(BJ)": 6.62}, {"member": "RhCp(C2Me2) (L = C2Me2, 2-butyne)", "ωB97M-V": 7.69, "PBE0-D3(BJ)": 7.49, "r²SCAN-D4": 7.41, "B2GP-PLYP-D3(BJ)": 7.68}, {"member": "RhCp(CO) (L = CO, carbonyl)", "note": "The methods disagree on the spin of RhCp(CO): the triplet is lower in r²SCAN-D4, by up to 0.03 eV. The relaxed RhCp(CO) is taken as the singlet in every method.", "ωB97M-V": 6.98, "PBE0-D3(BJ)": 6.93, "r²SCAN-D4": 6.89, "B2GP-PLYP-D3(BJ)": 7.02, "CCSD(T)": 7.03}, {"member": "RhCp(N2) (L = N2, dinitrogen)", "note": "In the reference determinant of B2GP-PLYP-D3(BJ), RhCp(N2)⁺ at the neutral's structure is a mixture of spins (⟨S²⟩ is 0.92, against 0.75 for a pure doublet), which makes B2GP-PLYP-D3(BJ) less sure. The singlet of RhCp(N2) lies too close to its triplet to be sure of its spin.", "ωB97M-V": 6.68, "PBE0-D3(BJ)": 6.78, "r²SCAN-D4": 6.85, "B2GP-PLYP-D3(BJ)": 6.7, "CCSD(T)": 6.66}, {"member": "RhCp(CNMe) (L = CNMe, methyl isocyanide)", "note": "The singlet of RhCp(CNMe) lies too close to its triplet to be sure of its spin.", "ωB97M-V": 6.07, "PBE0-D3(BJ)": 6.11, "r²SCAN-D4": 6.16, "B2GP-PLYP-D3(BJ)": 6.03}, {"member": "RhCp(PF3) (L = PF3, trifluorophosphine)", "note": "The methods disagree on the spin of RhCp(PF3): the triplet is lower in PBE0-D3(BJ) and r²SCAN-D4, by up to 0.07 eV. The relaxed RhCp(PF3) is taken as the singlet in every method.", "ωB97M-V": 7.13, "PBE0-D3(BJ)": 7.03, "r²SCAN-D4": 6.96, "B2GP-PLYP-D3(BJ)": 7.18}, {"member": "RhCp(PH3) (L = PH3, phosphine)", "note": "The singlet of RhCp(PH3) lies too close to its triplet to be sure of its spin.", "ωB97M-V": 6.4, "PBE0-D3(BJ)": 6.4, "r²SCAN-D4": 6.42, "B2GP-PLYP-D3(BJ)": 6.35, "CCSD(T)": 6.4}, {"member": "RhCp(PMe3) (L = PMe3, trimethylphosphine)", "note": "The singlet of RhCp(PMe3) lies too close to its triplet to be sure of its spin.", "ωB97M-V": 5.98, "PBE0-D3(BJ)": 5.95, "r²SCAN-D4": 5.97, "B2GP-PLYP-D3(BJ)": 5.92}, {"member": "RhCp(NH3) (L = NH3, ammine)", "ωB97M-V": 5.93, "PBE0-D3(BJ)": 5.93, "r²SCAN-D4": 5.94, "B2GP-PLYP-D3(BJ)": 5.88, "CCSD(T)": 5.9}, {"member": "RhCp(NMe3) (L = NMe3, trimethylamine)", "ωB97M-V": 5.77, "PBE0-D3(BJ)": 5.75, "r²SCAN-D4": 5.75, "B2GP-PLYP-D3(BJ)": 5.68}, {"member": "RhCp(py) (L = py, pyridine)", "note": "RhCp(py) has 4 further Rh–C contacts at a bonding distance (2.09, 2.10, 2.12 Å).", "ωB97M-V": 7.28, "PBE0-D3(BJ)": 7.15, "r²SCAN-D4": 7.08, "B2GP-PLYP-D3(BJ)": 7.25}, {"member": "RhCp(NCMe) (L = NCMe, acetonitrile)", "note": "RhCp(NCMe) has 1 further Rh–C contact at a bonding distance (1.96 Å).", "ωB97M-V": 7.53, "PBE0-D3(BJ)": 7.43, "r²SCAN-D4": 7.37, "B2GP-PLYP-D3(BJ)": 7.57}, {"member": "RhCp(OH2) (L = OH2, aqua)", "note": "In the reference determinant of B2GP-PLYP-D3(BJ), RhCp(OH2)⁺ at the neutral's structure is a mixture of spins (⟨S²⟩ is 0.94, against 0.75 for a pure doublet), which makes B2GP-PLYP-D3(BJ) less sure.", "ωB97M-V": 6.15, "PBE0-D3(BJ)": 6.15, "r²SCAN-D4": 6.13, "B2GP-PLYP-D3(BJ)": 6.12, "CCSD(T)": 6.09}, {"member": "RhCp(thf) (L = thf, tetrahydrofuran)", "ωB97M-V": 5.96, "PBE0-D3(BJ)": 5.95, "r²SCAN-D4": 5.93, "B2GP-PLYP-D3(BJ)": 5.89}, {"member": "RhCp(SMe2) (L = SMe2, dimethyl sulfide)", "note": "The methods disagree on the spin of RhCp(SMe2): the singlet is lower in B2GP-PLYP-D3(BJ), by up to 0.13 eV. The relaxed RhCp(SMe2) is taken as the triplet in every method.", "ωB97M-V": 6.03, "PBE0-D3(BJ)": 6.01, "r²SCAN-D4": 6.01, "B2GP-PLYP-D3(BJ)": 5.95}], "agreement": {"margin": 0.05, "all methods": {"on_each_member's_sign": {"agree": 19, "disagree": 0}, "on_each_pair's_order": {"agree": 154, "disagree": 0, "too_close_to_tell": 17}}, "PBE0-D3(BJ) against ωB97M-V": {"on_each_member's_sign": {"agree": 19, "disagree": 0}, "on_each_pair's_order": {"agree": 161, "disagree": 0, "too_close_to_tell": 10}, "mean_difference": -0.0553, "mean_absolute_difference_as_percent_of_the_mean_size": 1.1, "mean_absolute_difference_in_changes_between_members_as_percent_of_their_mean_size": 11.4}, "r²SCAN-D4 against ωB97M-V": {"on_each_member's_sign": {"agree": 19, "disagree": 0}, "on_each_pair's_order": {"agree": 157, "disagree": 0, "too_close_to_tell": 14}, "mean_difference": -0.0805, "mean_absolute_difference_as_percent_of_the_mean_size": 1.7, "mean_absolute_difference_in_changes_between_members_as_percent_of_their_mean_size": 18.0}, "B2GP-PLYP-D3(BJ) against ωB97M-V": {"on_each_member's_sign": {"agree": 19, "disagree": 0}, "on_each_pair's_order": {"agree": 160, "disagree": 0, "too_close_to_tell": 11}, "mean_difference": -0.0142, "mean_absolute_difference_as_percent_of_the_mean_size": 0.6, "mean_absolute_difference_in_changes_between_members_as_percent_of_their_mean_size": 7.3}, "CCSD(T) against ωB97M-V": {"on_each_member's_sign": {"agree": 6, "disagree": 0}, "on_each_pair's_order": {"agree": 14, "disagree": 0, "too_close_to_tell": 1}, "mean_difference": -0.00167, "mean_absolute_difference_as_percent_of_the_mean_size": 0.5, "mean_absolute_difference_in_changes_between_members_as_percent_of_their_mean_size": 10.2}}}, {"quantity": "the adiabatic ionisation energy, in eV", "methods_and_checks": ["Single points in PySCF, in a triple-zeta basis with diffuse functions (quadruple zeta for CCSD(T)), on ωB97X-D3(BJ) structures, with a shared spin–orbit shift and, unless the value is vertical, zero-point energy. A member may never have been made. Each ion has the lowest form that any start reached. Other isomers weren't searched for, and may lie lower. The check that follows covers only the members that are marked as within it. On 23 measured adiabatic ionisation energies of transition metals' compounds (small oxides, carbonyls, Cp compounds and three monofluorides), ωB97M-V is off by a mean of 0.22 eV (2.9%), which passes the limit of 5% that was set beforehand, as do its trends."], "members": [{"member": "RhCp(cod) (L = cod, 1,5-cyclooctadiene)", "ωB97M-V": 6.5, "PBE0-D3(BJ)": 6.49, "r²SCAN-D4": 6.51, "B2GP-PLYP-D3(BJ)": 6.74}, {"member": "RhCp(chd) (L = chd, 1,3-cyclohexadiene)", "ωB97M-V": 6.63, "PBE0-D3(BJ)": 6.58, "r²SCAN-D4": 6.53, "B2GP-PLYP-D3(BJ)": 6.74}, {"member": "RhCp(C4H6) (L = C4H6, butadiene)", "ωB97M-V": 6.78, "PBE0-D3(BJ)": 6.73, "r²SCAN-D4": 6.69, "B2GP-PLYP-D3(BJ)": 6.86}, {"member": "RhCp(C2H4) (L = C2H4, ethylene)", "ωB97M-V": 6.59, "PBE0-D3(BJ)": 6.57, "r²SCAN-D4": 6.57, "B2GP-PLYP-D3(BJ)": 6.7, "CCSD(T)": 6.7}, {"member": "RhCp(vtms) (L = vtms, vinyltrimethylsilane)", "note": "RhCp(vtms) has 1 further Rh–C contact at a bonding distance (2.47 Å) and 1 further Rh–H contact at a bonding distance (1.88 Å).", "ωB97M-V": 6.27, "PBE0-D3(BJ)": 6.22, "r²SCAN-D4": 6.22, "B2GP-PLYP-D3(BJ)": 6.38}, {"member": "RhCp(C2Me2) (L = C2Me2, 2-butyne)", "ωB97M-V": 6.92, "PBE0-D3(BJ)": 6.86, "r²SCAN-D4": 6.84, "B2GP-PLYP-D3(BJ)": 7.0}, {"member": "RhCp(CO) (L = CO, carbonyl)", "note": "The methods disagree on the spin of RhCp(CO): the triplet is lower in r²SCAN-D4, by up to 0.03 eV. The relaxed RhCp(CO) is taken as the singlet in every method.", "ωB97M-V": 6.74, "PBE0-D3(BJ)": 6.76, "r²SCAN-D4": 6.81, "B2GP-PLYP-D3(BJ)": 6.89, "CCSD(T)": 6.84}, {"member": "RhCp(N2) (L = N2, dinitrogen)", "note": "The singlet of RhCp(N2) lies too close to its triplet to be sure of its spin.", "ωB97M-V": 6.42, "PBE0-D3(BJ)": 6.53, "r²SCAN-D4": 6.64, "B2GP-PLYP-D3(BJ)": 6.37, "CCSD(T)": 6.41}, {"member": "RhCp(CNMe) (L = CNMe, methyl isocyanide)", "note": "The singlet of RhCp(CNMe) lies too close to its triplet to be sure of its spin.", "ωB97M-V": 5.79, "PBE0-D3(BJ)": 5.85, "r²SCAN-D4": 5.94, "B2GP-PLYP-D3(BJ)": 5.73}, {"member": "RhCp(PF3) (L = PF3, trifluorophosphine)", "note": "The methods disagree on the spin of RhCp(PF3): the triplet is lower in PBE0-D3(BJ) and r²SCAN-D4, by up to 0.07 eV. The relaxed RhCp(PF3) is taken as the singlet in every method.", "ωB97M-V": 6.79, "PBE0-D3(BJ)": 6.72, "r²SCAN-D4": 6.72, "B2GP-PLYP-D3(BJ)": 6.9}, {"member": "RhCp(PH3) (L = PH3, phosphine)", "note": "The singlet of RhCp(PH3) lies too close to its triplet to be sure of its spin.", "ωB97M-V": 6.11, "PBE0-D3(BJ)": 6.11, "r²SCAN-D4": 6.17, "B2GP-PLYP-D3(BJ)": 5.99, "CCSD(T)": 6.11}, {"member": "RhCp(PMe3) (L = PMe3, trimethylphosphine)", "note": "The singlet of RhCp(PMe3) lies too close to its triplet to be sure of its spin.", "ωB97M-V": 5.67, "PBE0-D3(BJ)": 5.62, "r²SCAN-D4": 5.67, "B2GP-PLYP-D3(BJ)": 5.55}, {"member": "RhCp(NH3) (L = NH3, ammine)", "ωB97M-V": 5.7, "PBE0-D3(BJ)": 5.67, "r²SCAN-D4": 5.69, "B2GP-PLYP-D3(BJ)": 5.58, "CCSD(T)": 5.67}, {"member": "RhCp(NMe3) (L = NMe3, trimethylamine)", "ωB97M-V": 5.5, "PBE0-D3(BJ)": 5.44, "r²SCAN-D4": 5.45, "B2GP-PLYP-D3(BJ)": 5.35}, {"member": "RhCp(py) (L = py, pyridine)", "note": "RhCp(py) has 4 further Rh–C contacts at a bonding distance (2.09, 2.10, 2.12 Å). RhCp(py)⁺ has 3 stretched or broken Rh–C bonds (4.32, 4.86 Å). So this value isn't comparable with an intact ion's. The methods disagree on the form of RhCp(py)⁺: another is lower in B2GP-PLYP-D3(BJ), by up to 0.10 eV.", "ωB97M-V": 6.22, "PBE0-D3(BJ)": 6.25, "r²SCAN-D4": 6.34, "B2GP-PLYP-D3(BJ)": 6.58}, {"member": "RhCp(NCMe) (L = NCMe, acetonitrile)", "note": "RhCp(NCMe) has 1 further Rh–C contact at a bonding distance (1.96 Å). RhCp(NCMe)⁺ has 1 stretched or broken Rh–C bond (3.19 Å). So this value isn't comparable with an intact ion's.", "ωB97M-V": 5.89, "PBE0-D3(BJ)": 6.0, "r²SCAN-D4": 6.18, "B2GP-PLYP-D3(BJ)": 6.19}, {"member": "RhCp(OH2) (L = OH2, aqua)", "ωB97M-V": 5.84, "PBE0-D3(BJ)": 5.82, "r²SCAN-D4": 5.81, "B2GP-PLYP-D3(BJ)": 5.69, "CCSD(T)": 5.77}, {"member": "RhCp(thf) (L = thf, tetrahydrofuran)", "ωB97M-V": 5.56, "PBE0-D3(BJ)": 5.49, "r²SCAN-D4": 5.49, "B2GP-PLYP-D3(BJ)": 5.37}, {"member": "RhCp(SMe2) (L = SMe2, dimethyl sulfide)", "note": "The methods disagree on the spin of RhCp(SMe2): the singlet is lower in B2GP-PLYP-D3(BJ), by up to 0.13 eV. The relaxed RhCp(SMe2) is taken as the triplet in every method.", "ωB97M-V": 5.78, "PBE0-D3(BJ)": 5.75, "r²SCAN-D4": 5.78, "B2GP-PLYP-D3(BJ)": 5.64}], "agreement": {"margin": 0.05, "all methods": {"on_each_member's_sign": {"agree": 19, "disagree": 0}, "on_each_pair's_order": {"agree": 148, "disagree": 5, "too_close_to_tell": 18}}, "PBE0-D3(BJ) against ωB97M-V": {"on_each_member's_sign": {"agree": 19, "disagree": 0}, "on_each_pair's_order": {"agree": 158, "disagree": 0, "too_close_to_tell": 13}, "mean_difference": -0.0126, "mean_absolute_difference_as_percent_of_the_mean_size": 0.8, "mean_absolute_difference_in_changes_between_members_as_percent_of_their_mean_size": 11.0}, "r²SCAN-D4 against ωB97M-V": {"on_each_member's_sign": {"agree": 19, "disagree": 0}, "on_each_pair's_order": {"agree": 151, "disagree": 3, "too_close_to_tell": 17}, "mean_difference": 0.0184, "mean_absolute_difference_as_percent_of_the_mean_size": 1.3, "mean_absolute_difference_in_changes_between_members_as_percent_of_their_mean_size": 21.4}, "B2GP-PLYP-D3(BJ) against ωB97M-V": {"on_each_member's_sign": {"agree": 19, "disagree": 0}, "on_each_pair's_order": {"agree": 155, "disagree": 2, "too_close_to_tell": 14}, "mean_difference": 0.0289, "mean_absolute_difference_as_percent_of_the_mean_size": 2.3, "mean_absolute_difference_in_changes_between_members_as_percent_of_their_mean_size": 34.4}, "CCSD(T) against ωB97M-V": {"on_each_member's_sign": {"agree": 6, "disagree": 0}, "on_each_pair's_order": {"agree": 15, "disagree": 0}, "mean_difference": 0.0167, "mean_absolute_difference_as_percent_of_the_mean_size": 0.9, "mean_absolute_difference_in_changes_between_members_as_percent_of_their_mean_size": 16.8}}}, {"quantity": "the adiabatic electron affinity, in eV", "methods_and_checks": ["Single points in PySCF, in a triple-zeta basis with diffuse functions (quadruple zeta for CCSD(T)), on ωB97X-D3(BJ) structures, with a shared spin–orbit shift and, unless the value is vertical, zero-point energy. A member may never have been made. Each ion has the lowest form that any start reached. Other isomers weren't searched for, and may lie lower. The check that follows covers only the members that are marked as within it. On 36 measured adiabatic electron affinities of transition metals' compounds (mostly oxides and carbonyls, with only two halides), ωB97M-V is off by a mean of 0.20 eV (9.8%), which passes the limit of 12% that was set beforehand, as do its trends."], "members": [{"member": "RhCp(cod) (L = cod, 1,5-cyclooctadiene)", "note": "In ωB97M-V the anion lies above the neutral and a free electron, so it's at best metastable.", "ωB97M-V": -0.26, "PBE0-D3(BJ)": -0.28, "r²SCAN-D4": -0.15, "B2GP-PLYP-D3(BJ)": -0.37}, {"member": "RhCp(chd) (L = chd, 1,3-cyclohexadiene)", "note": "RhCp(chd)⁻ has 1 stretched or broken Rh–C bond (3.50 Å). So this value isn't comparable with an intact ion's. In ωB97M-V the anion lies above the neutral and a free electron, so it's at best metastable.", "ωB97M-V": -0.24, "PBE0-D3(BJ)": -0.32, "r²SCAN-D4": -0.26, "B2GP-PLYP-D3(BJ)": -0.56}, {"member": "RhCp(C4H6) (L = C4H6, butadiene)", "note": "In ωB97M-V the anion lies above the neutral and a free electron, so it's at best metastable.", "ωB97M-V": -0.22, "PBE0-D3(BJ)": -0.26, "r²SCAN-D4": -0.18, "B2GP-PLYP-D3(BJ)": -0.43}, {"member": "RhCp(C2H4) (L = C2H4, ethylene)", "ωB97M-V": 1.05, "PBE0-D3(BJ)": 1.0, "r²SCAN-D4": 1.06, "B2GP-PLYP-D3(BJ)": 0.95, "CCSD(T)": 1.04}, {"member": "RhCp(vtms) (L = vtms, vinyltrimethylsilane)", "note": "RhCp(vtms) has 1 further Rh–C contact at a bonding distance (2.47 Å) and 1 further Rh–H contact at a bonding distance (1.88 Å). RhCp(vtms)⁻ has 1 stretched or broken Rh–C bond (3.66 Å) and 1 stretched or broken Rh–H bond (3.18 Å). So this value isn't comparable with an intact ion's.", "ωB97M-V": 1.05, "PBE0-D3(BJ)": 0.99, "r²SCAN-D4": 1.03, "B2GP-PLYP-D3(BJ)": 0.88}, {"member": "RhCp(C2Me2) (L = C2Me2, 2-butyne)", "ωB97M-V": 0.7, "PBE0-D3(BJ)": 0.6, "r²SCAN-D4": 0.6, "B2GP-PLYP-D3(BJ)": 0.47}, {"member": "RhCp(CO) (L = CO, carbonyl)", "note": "The methods disagree on the spin of RhCp(CO): the triplet is lower in r²SCAN-D4, by up to 0.03 eV. The relaxed RhCp(CO) is taken as the singlet in every method.", "ωB97M-V": 1.44, "PBE0-D3(BJ)": 1.51, "r²SCAN-D4": 1.65, "B2GP-PLYP-D3(BJ)": 1.64, "CCSD(T)": 1.56}, {"member": "RhCp(N2) (L = N2, dinitrogen)", "note": "The singlet of RhCp(N2) lies too close to its triplet to be sure of its spin.", "ωB97M-V": 1.04, "PBE0-D3(BJ)": 1.15, "r²SCAN-D4": 1.32, "B2GP-PLYP-D3(BJ)": 1.41, "CCSD(T)": 1.28}, {"member": "RhCp(CNMe) (L = CNMe, methyl isocyanide)", "note": "The singlet of RhCp(CNMe) lies too close to its triplet to be sure of its spin. In the reference determinant of B2GP-PLYP-D3(BJ), RhCp(CNMe)⁻ is a mixture of spins (⟨S²⟩ is 0.94, against 0.75 for a pure doublet), which makes B2GP-PLYP-D3(BJ) less sure.", "ωB97M-V": 1.07, "PBE0-D3(BJ)": 1.13, "r²SCAN-D4": 1.31, "B2GP-PLYP-D3(BJ)": 1.28}, {"member": "RhCp(PF3) (L = PF3, trifluorophosphine)", "note": "The methods disagree on the spin of RhCp(PF3): the triplet is lower in PBE0-D3(BJ) and r²SCAN-D4, by up to 0.07 eV. The relaxed RhCp(PF3) is taken as the singlet in every method.", "ωB97M-V": 1.76, "PBE0-D3(BJ)": 1.77, "r²SCAN-D4": 1.87, "B2GP-PLYP-D3(BJ)": 1.82}, {"member": "RhCp(PH3) (L = PH3, phosphine)", "note": "The singlet of RhCp(PH3) lies too close to its triplet to be sure of its spin.", "ωB97M-V": 0.92, "PBE0-D3(BJ)": 0.88, "r²SCAN-D4": 0.99, "B2GP-PLYP-D3(BJ)": 1.19, "CCSD(T)": 1.06}, {"member": "RhCp(PMe3) (L = PMe3, trimethylphosphine)", "note": "The singlet of RhCp(PMe3) lies too close to its triplet to be sure of its spin.", "ωB97M-V": 0.7, "PBE0-D3(BJ)": 0.65, "r²SCAN-D4": 0.78, "B2GP-PLYP-D3(BJ)": 1.04}, {"member": "RhCp(NH3) (L = NH3, ammine)", "note": "RhCp(NH3)⁻ has 1 stretched or broken Rh–C bond (3.05 Å). So this value isn't comparable with an intact ion's. In ωB97M-V the anion lies above the neutral and a free electron, so it's at best metastable. In the reference determinant of CCSD(T), RhCp(NH3)⁻ is a mixture of spins (⟨S²⟩ is 1.45, against 0.75 for a pure doublet), which makes CCSD(T) less sure.", "ωB97M-V": -0.03, "PBE0-D3(BJ)": 0.05, "r²SCAN-D4": 0.14, "B2GP-PLYP-D3(BJ)": 0.15, "CCSD(T)": -0.03}, {"member": "RhCp(NMe3) (L = NMe3, trimethylamine)", "note": "In ωB97M-V the anion lies above the neutral and a free electron, so it's at best metastable. The methods disagree on the spin of RhCp(NMe3)⁻: the quartet is lower in B2GP-PLYP-D3(BJ), by up to 0.07 eV. The relaxed RhCp(NMe3)⁻ is taken as the doublet in every method. In the reference determinant of B2GP-PLYP-D3(BJ), RhCp(NMe3)⁻ is a mixture of spins (⟨S²⟩ is 1.68, against 0.75 for a pure doublet), which makes B2GP-PLYP-D3(BJ) less sure. Its own record has more doubts.", "ωB97M-V": -0.07, "PBE0-D3(BJ)": -0.04, "r²SCAN-D4": 0.08}, {"member": "RhCp(py) (L = py, pyridine)", "note": "RhCp(py) has 4 further Rh–C contacts at a bonding distance (2.09, 2.10, 2.12 Å). RhCp(py)⁻ has 1 stretched or broken Rh–N bond (3.62 Å). So this value isn't comparable with an intact ion's.", "PBE0-D3(BJ)": 0.54, "r²SCAN-D4": 0.6, "B2GP-PLYP-D3(BJ)": 0.28}, {"member": "RhCp(NCMe) (L = NCMe, acetonitrile)", "note": "RhCp(NCMe) has 1 further Rh–C contact at a bonding distance (1.96 Å). RhCp(NCMe)⁻ has 1 stretched or broken Rh–N bond (3.17 Å), 1 stretched or broken C–C bond (2.85 Å) and 1 new Rh–C contact at a bonding distance (2.06 Å). So this value isn't comparable with an intact ion's. That form came from a start with a ligand already split, which anions with most other ligands didn't have.", "ωB97M-V": 2.18, "PBE0-D3(BJ)": 1.92, "r²SCAN-D4": 1.96, "B2GP-PLYP-D3(BJ)": 1.86}, {"member": "RhCp(OH2) (L = OH2, aqua)", "note": "RhCp(OH2)⁻ has 1 stretched or broken Rh–O bond (3.46 Å). Without the long bond, its pieces are C5H5Rh (Hirshfeld charge -0.86) and OH2 (Hirshfeld charge -0.14). So this value isn't comparable with an intact ion's.", "ωB97M-V": 0.35, "PBE0-D3(BJ)": 0.49, "B2GP-PLYP-D3(BJ)": 0.42, "CCSD(T)": 0.51}, {"member": "RhCp(thf) (L = thf, tetrahydrofuran)", "note": "RhCp(thf)⁻ has 1 stretched or broken Rh–O bond (5.69 Å). Without the long bond, its pieces are C5H5Rh (Hirshfeld charge -0.87) and C4H8O (Hirshfeld charge -0.13). So this value isn't comparable with an intact ion's. The doublet of RhCp(thf)⁻ lies too close to its quartet to be sure of its spin.", "ωB97M-V": 0.01, "PBE0-D3(BJ)": 0.16, "r²SCAN-D4": 0.17, "B2GP-PLYP-D3(BJ)": 0.04}, {"member": "RhCp(SMe2) (L = SMe2, dimethyl sulfide)", "note": "RhCp(SMe2)⁻ has 1 stretched or broken C–S bond (2.99 Å) and 1 new Rh–C contact at a bonding distance (2.07 Å). So this value isn't comparable with an intact ion's. That form came from a start with a ligand already split, which anions with most other ligands didn't have. The methods disagree on the spin of RhCp(SMe2): the singlet is lower in B2GP-PLYP-D3(BJ), by up to 0.13 eV. The relaxed RhCp(SMe2) is taken as the triplet in every method. In ωB97M-V the neutral is 0.27 eV lower at the anion's structure than at its own, so it has a lower form.", "ωB97M-V": 2.24, "PBE0-D3(BJ)": 2.16, "r²SCAN-D4": 2.36, "B2GP-PLYP-D3(BJ)": 2.37}]}, {"quantity": "the peak of the total cross section for ionisation by electrons, in Å²", "methods_and_checks": ["The binary-encounter-Bethe (BEB) model, on PySCF's Hartree–Fock orbitals with its threshold moved to DFT's ionisation energy, or on G₀W₀'s levels from ωB97X-D3(BJ). Both have core potentials beyond Ne. On 1 measured peak cross section of a transition metal's compound, BEB on Hartree–Fock's levels is off by 0.30 Å² (2.0%), but that is too few to judge."], "members": [{"member": "RhCp(cod) (L = cod, 1,5-cyclooctadiene)", "BEB on Hartree–Fock's levels": 35.5, "BEB on G₀W₀'s levels": 42.5}, {"member": "RhCp(chd) (L = chd, 1,3-cyclohexadiene)", "BEB on Hartree–Fock's levels": 30.1, "BEB on G₀W₀'s levels": 36.0}, {"member": "RhCp(C4H6) (L = C4H6, butadiene)", "BEB on Hartree–Fock's levels": 25.7, "BEB on G₀W₀'s levels": 30.6}, {"member": "RhCp(C2H4) (L = C2H4, ethylene)", "BEB on Hartree–Fock's levels": 21.9, "BEB on G₀W₀'s levels": 26.1}, {"member": "RhCp(vtms) (L = vtms, vinyltrimethylsilane)", "note": "RhCp(vtms) has 1 further Rh–C contact at a bonding distance (2.47 Å) and 1 further Rh–H contact at a bonding distance (1.88 Å).", "BEB on Hartree–Fock's levels": 33.2, "BEB on G₀W₀'s levels": 39.5}, {"member": "RhCp(C2Me2) (L = C2Me2, 2-butyne)", "BEB on Hartree–Fock's levels": 26.3, "BEB on G₀W₀'s levels": 30.8}, {"member": "RhCp(CO) (L = CO, carbonyl)", "note": "The methods disagree on the spin of RhCp(CO): the triplet is lower in r²SCAN-D4, by up to 0.03 eV. The relaxed RhCp(CO) is taken as the singlet in every method.", "BEB on Hartree–Fock's levels": 18.9, "BEB on G₀W₀'s levels": 22.5}, {"member": "RhCp(N2) (L = N2, dinitrogen)", "note": "The singlet of RhCp(N2) lies too close to its triplet to be sure of its spin.", "BEB on Hartree–Fock's levels": 19.3, "BEB on G₀W₀'s levels": 23.0}, {"member": "RhCp(CNMe) (L = CNMe, methyl isocyanide)", "note": "The singlet of RhCp(CNMe) lies too close to its triplet to be sure of its spin.", "BEB on Hartree–Fock's levels": 23.4, "BEB on G₀W₀'s levels": 28.1}, {"member": "RhCp(PF3) (L = PF3, trifluorophosphine)", "note": "The methods disagree on the spin of RhCp(PF3): the triplet is lower in PBE0-D3(BJ) and r²SCAN-D4, by up to 0.07 eV. The relaxed RhCp(PF3) is taken as the singlet in every method.", "BEB on Hartree–Fock's levels": 20.9, "BEB on G₀W₀'s levels": 25.1}, {"member": "RhCp(PH3) (L = PH3, phosphine)", "note": "The singlet of RhCp(PH3) lies too close to its triplet to be sure of its spin.", "BEB on Hartree–Fock's levels": 21.5, "BEB on G₀W₀'s levels": 25.8}, {"member": "RhCp(PMe3) (L = PMe3, trimethylphosphine)", "note": "The singlet of RhCp(PMe3) lies too close to its triplet to be sure of its spin.", "BEB on Hartree–Fock's levels": 29.4, "BEB on G₀W₀'s levels": 35.2}, {"member": "RhCp(NH3) (L = NH3, ammine)", "BEB on Hartree–Fock's levels": 21.4, "BEB on G₀W₀'s levels": 26.0}, {"member": "RhCp(NMe3) (L = NMe3, trimethylamine)", "BEB on Hartree–Fock's levels": 28.4, "BEB on G₀W₀'s levels": 34.2}, {"member": "RhCp(py) (L = py, pyridine)", "note": "RhCp(py) has 4 further Rh–C contacts at a bonding distance (2.09, 2.10, 2.12 Å).", "BEB on Hartree–Fock's levels": 27.9, "BEB on G₀W₀'s levels": 33.3}, {"member": "RhCp(NCMe) (L = NCMe, acetonitrile)", "note": "RhCp(NCMe) has 1 further Rh–C contact at a bonding distance (1.96 Å).", "BEB on Hartree–Fock's levels": 21.8, "BEB on G₀W₀'s levels": 26.1}, {"member": "RhCp(OH2) (L = OH2, aqua)", "BEB on Hartree–Fock's levels": 20.4, "BEB on G₀W₀'s levels": 24.6}, {"member": "RhCp(thf) (L = thf, tetrahydrofuran)", "BEB on Hartree–Fock's levels": 28.9, "BEB on G₀W₀'s levels": 34.7}, {"member": "RhCp(SMe2) (L = SMe2, dimethyl sulfide)", "note": "The methods disagree on the spin of RhCp(SMe2): the singlet is lower in B2GP-PLYP-D3(BJ), by up to 0.13 eV. The relaxed RhCp(SMe2) is taken as the triplet in every method.", "BEB on Hartree–Fock's levels": 26.7, "BEB on G₀W₀'s levels": 32.2}], "agreement": {"BEB on G₀W₀'s levels against BEB on Hartree–Fock's levels": {"on_each_member's_sign": {"agree": 19, "disagree": 0}, "on_each_pair's_order": {"agree": 169, "disagree": 1, "too_close_to_tell": 1}, "mean_difference": 4.98, "mean_absolute_difference_as_percent_of_the_mean_size": 19.7, "mean_absolute_difference_in_changes_between_members_as_percent_of_their_mean_size": 19.5}}}, {"quantity": "the mean static electronic polarisability, in Å³", "methods_and_checks": ["ωB97M-V without its VV10 term, in PySCF, with all electrons in x2c-TZVPPall and diffuse functions. The polarisability is the electronic part alone, from the dipole in small static fields. The check that follows covers only the members that are marked as within it. On 16 measured polarisabilities (of hydrides, halides, three metallocenes and OsO4), ωB97M-V is off by a mean of 0.31 Å³ (3.6%), which passes the limit of 6% that was set beforehand, as do its trends."], "members": [{"member": "RhCp(cod) (L = cod, 1,5-cyclooctadiene)", "ωB97M-V": 25.8}, {"member": "RhCp(chd) (L = chd, 1,3-cyclohexadiene)", "ωB97M-V": 22.6}, {"member": "RhCp(C4H6) (L = C4H6, butadiene)", "ωB97M-V": 19.7}, {"member": "RhCp(C2H4) (L = C2H4, ethylene)", "ωB97M-V": 16.8}, {"member": "RhCp(vtms) (L = vtms, vinyltrimethylsilane)", "note": "RhCp(vtms) has 1 further Rh–C contact at a bonding distance (2.47 Å) and 1 further Rh–H contact at a bonding distance (1.88 Å).", "ωB97M-V": 25.7}, {"member": "RhCp(C2Me2) (L = C2Me2, 2-butyne)", "ωB97M-V": 20.7}, {"member": "RhCp(CO) (L = CO, carbonyl)", "note": "The methods disagree on the spin of RhCp(CO): the triplet is lower in r²SCAN-D4, by up to 0.03 eV. The relaxed RhCp(CO) is taken as the singlet in every method.", "ωB97M-V": 15.4}, {"member": "RhCp(N2) (L = N2, dinitrogen)", "note": "The singlet of RhCp(N2) lies too close to its triplet to be sure of its spin.", "ωB97M-V": 16.3}, {"member": "RhCp(CNMe) (L = CNMe, methyl isocyanide)", "note": "The singlet of RhCp(CNMe) lies too close to its triplet to be sure of its spin.", "ωB97M-V": 19.8}, {"member": "RhCp(PF3) (L = PF3, trifluorophosphine)", "note": "The methods disagree on the spin of RhCp(PF3): the triplet is lower in PBE0-D3(BJ) and r²SCAN-D4, by up to 0.07 eV. The relaxed RhCp(PF3) is taken as the singlet in every method.", "ωB97M-V": 16.8}, {"member": "RhCp(PH3) (L = PH3, phosphine)", "note": "The singlet of RhCp(PH3) lies too close to its triplet to be sure of its spin.", "ωB97M-V": 18.1}, {"member": "RhCp(PMe3) (L = PMe3, trimethylphosphine)", "note": "The singlet of RhCp(PMe3) lies too close to its triplet to be sure of its spin.", "ωB97M-V": 23.7}, {"member": "RhCp(NH3) (L = NH3, ammine)", "ωB97M-V": 15.4}, {"member": "RhCp(NMe3) (L = NMe3, trimethylamine)", "ωB97M-V": 20.6}, {"member": "RhCp(py) (L = py, pyridine)", "note": "RhCp(py) has 4 further Rh–C contacts at a bonding distance (2.09, 2.10, 2.12 Å).", "ωB97M-V": 21.5}, {"member": "RhCp(NCMe) (L = NCMe, acetonitrile)", "note": "RhCp(NCMe) has 1 further Rh–C contact at a bonding distance (1.96 Å).", "ωB97M-V": 17.8}, {"member": "RhCp(OH2) (L = OH2, aqua)", "ωB97M-V": 14.5}, {"member": "RhCp(thf) (L = thf, tetrahydrofuran)", "ωB97M-V": 20.5}, {"member": "RhCp(SMe2) (L = SMe2, dimethyl sulfide)", "note": "The methods disagree on the spin of RhCp(SMe2): the singlet is lower in B2GP-PLYP-D3(BJ), by up to 0.13 eV. The relaxed RhCp(SMe2) is taken as the triplet in every method.", "ωB97M-V": 21.0}]}]}